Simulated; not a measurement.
{"formula": "PdCu5", "space_group": "Amm2", "property": "optical response and colour of a metal", "method": {"name": "r²SCAN", "program": "dft", "known_error": "In our tests on 21 metals, its reflectance near 633 nm missed the measured one by 4 percentage points in the median, but by 19 to 28 in copper, TiN and AuAl₂, and in an earlier test by 38 in VN."}, "notes": ["The spectrum is that of independent particles, without local fields or spin–orbit coupling. The free electrons' damping isn't calculated, but taken as 0.1 eV. The transitions between bands are smeared by 0.1 eV, and their lifetimes, which would smooth peaks and dips, are left out.", "A reflectance is a flat surface's at normal incidence, and the colour is that of its mirror reflection in daylight. They and ε are means over polarisations. The film is free-standing and has that mean ε, and the sunlight is AM1.5G. The sphere is far smaller than the wavelength, and a value for a range is a mean over photon energy.", "r²SCAN puts the filled d bands of Cu too high, so any transitions from them begin too low, in a true metal by some tenths of an eV.", "The lowest plasmon is taken as the first energy at which ε₁ rises through zero with an ε₂ under 2, or under 5 if that zero is sharp."], "caution": "The crystal's structure or ground state is in some doubt; see the notes after the results.", "structure": {"cell": {"a": 4.195, "b": 2.655, "c": 13.074}, "sites": [["Pd", "2a", 0, 0, 0], ["Cu", "2a", 0, 0, 0.3291], ["Cu", "2a", 0, 0, 0.6706], ["Cu", "2b", 0.5, 0, 0.2162], ["Cu", "2b", 0.5, 0, 0.5528], ["Cu", "2b", 0.5, 0, 0.8799]], "relaxed_in": "r²SCAN", "starting_structure": "a calculated one from the Alexandria database"}, "values": {"unscreened_plasma_energy_of_free_electrons_eV": 7.01, "least_unscreened_plasma_energy_over_polarisations_eV": 6.76, "polarisation_of_plasmon_and_onset": "none, as they are those of the mean ε", "lowest_plasmon_eV": null, "interband_onset_eV": null, "reflectance_percent": {"450 nm": 59, "550 nm": 64, "633 nm": 68, "650 nm": 68}, "permittivity_at_633_nm": {"ε1": -12, "ε2": 15}, "interband_ε2": {"0.5 eV": 52, "0.75 eV": 20, "1 eV": 22, "1.25 eV": 20, "1.5 eV": 16, "2 eV": 14, "3 eV": 8.6, "5 eV": 5.7}, "plasmonic_quality_−ε1/ε2_at_633_nm": 0.78, "colour_CIELAB": {"L*": 84, "a*": 2, "b*": 4, "C*": 5}, "sunlight_absorbed_by_an_opaque_piece_percent": 27, "daylight_through_a_10_nm_film_percent": 30, "width_of_hyperbolic_range_eV": 0.0, "absorption_of_a_small_sphere_in_water_um2_per_um3": {"400 to 700 nm": 21, "700 to 1350 nm": 4.0}, "mean_interband_ε2_from_800_to_2500_nm": 23}, "ground_state": {"method": "r²SCAN", "program": "dft", "energy_above_hull_meV_per_atom": 37, "magnetic_order": "none"}, "notes_on_the_results": {"notes": ["The free electrons' plasma energy is 7.01 eV (7.1 along a, 6.8 along b and 7.2 along c). The mean ε₁ first rises through zero at 7.60 eV, but with an ε₂ of 2.4 that is too damped to count as a plasmon. With such a loss a zero counts only if its width is under a fifth of its energy, and this one's width is 4.50 eV. The mean ε has no plasmon up to 24 eV.", "The mean ε₂ of the transitions between bands is already over 1 at 0.3 eV, the lowest energy that is looked at, so no onset is given.", "At 633 nm, depending on the polarisation, it reflects 68% along a, 67% along b and 69% along c, a contrast of 2 points.", "The absorption of a small sphere of it in water has no strong, clear peak between 0.5 and 5 eV, but rises to 78 μm² per μm³ by 5 eV. The sphere's plasmon needs ε₁ near −3.5 and a small ε₂.", "From 7.50 eV to 7.79 eV, ε₁ is negative for one polarisation and positive for another. But to count as hyperbolic it has to be larger in size than ε₂ in both, and no such range is 0.05 eV wide. Within that stretch it comes nearest at 7.62 eV, where ε is 0.16 + 2.5i along a, 0.04 + 2.4i along b and −0.14 + 2.3i along c.", "The remaining notes are on the crystal's structure and ground state.", "Another structure of this formula, one from Alexandria in space group Cmmm, lies 31 meV per atom below the crystal."]}, "run_times": {"this_property": ["r²SCAN single point with independent-particle optics (6 atoms, 972 k-points, 88 bands, k·p interpolation between the k-points): 3.3 min on 4 vCPUs (Intel Xeon)."]}}